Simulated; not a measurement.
{"conductor": "Ru (hcp)", "grain_boundary": "asymmetric 70° boundary (10 -6 -4 1)/(8 -6 -2 -9)", "guest": "S", "series": ["S at the asymmetric 70° boundary (10 -6 -4 1)/(8 -6 -2 -9) of Ru (hcp)", "3.97 guests per nm² at the asymmetric 70° boundary (10 -6 -4 1)/(8 -6 -2 -9) of Ru (hcp)"], "method_of_the_energies": "Plane-wave PAW DFT in our DFT code, at 0 K, without vibrations or spin–orbit coupling. The periodic cell has 246 atoms, and two boundaries about 17 Å apart, which an inversion makes alike. r²SCAN relaxed its atoms (to 0.015 eV/Å, on a coarser mesh, and without the program's test for saddles) and its third vector. The energies are single points on a mesh of 20 k-points in the whole zone, in a single layer along the normal, with a Gaussian smearing of 0.15 eV extrapolated to none, and with the search for lower electronic states on. Those in PBEsol and RPBE are on r²SCAN's structures, scaled evenly to each method's own bulk volume. The plane waves fade out smoothly around 540 eV in r²SCAN, 510 eV in PBEsol and 510 eV in RPBE. The segregation energy is the mean cost of moving a guest to the boundary from the perfect crystal, so a negative one favours the boundary. In the perfect crystal the guest has the lowest of 3 forms that r²SCAN relaxed, in holes that a learned potential proposed or in an atom's place. That cell is fixed, and has 144 sites and 66 k-points. Any of the host's atoms that are gained or lost count at the bulk's energy. The clean boundary has the same cutoffs and k-points.", "method_of_the_resistance": "Landauer transmission at zero bias between two semi-infinite perfect crystals, from plane-wave PAW DFT in our DFT code, in r²SCAN, PBEsol and LAK (the meta-GGA of Lebeda, Aschebrock and Kümmel), all on one structure. The junction's potential comes from a slab of 348 atoms, with about 15 Å or more of each crystal, k-points that span 38 Å or more, a Gaussian smearing of 0.1 eV and no search for lower electronic states. Each crystal's potential comes from a bulk run of its own. The plane waves fade out smoothly around 540 eV in r²SCAN, 510 eV in PBEsol and 570 eV in LAK. The conductance per area, G, is averaged over the electrons' energies at 300 K, with the atoms at rest, and is summed over 52 inequivalent k-points in r²SCAN, on a fixed mesh of 10×10. With G₁ and G₂ the perfect crystals' ballistic conductances, the specific resistance is 1/G − (1/G₁ + 1/G₂)/2, a formula that takes the arriving electrons' directions to be randomised. 1 fΩ m² is 10⁻¹⁵ Ω m². The junction is one boundary of the periodic cell, cut midway to the next on each side, and not relaxed again. The program's second, refined self-consistent run was left out.", "structure_found_by": "The clean boundary is the lowest that r²SCAN relaxed after a search on learned potentials. Each of its repeats was given 4 guests. 2 independent searches, and one more from their best, made 3,680 trials on the learned NEP89 and PET-MAD-XS, many with annealing, that varied the guests' places and the host's atoms. The learned PET-MAD ranked the best, and another learned potential annealed the lowest again. r²SCAN relaxed 11 candidates, and this is the lowest that ended soundly, as the relaxation's mesh ranked them. No larger repeat was tried, and the search kept the boundary to a layer about 10 Å thick. The host could rebuild, so the added resistance includes any change of the host's own form, and the segregation energy any gain that the clean boundary's search had missed.", "tests": "For three lone O and C atoms at such boundaries in Ru and Cu, finer meshes at the boundary changed the segregation energy by at most 0.025 eV (2.5%). A finer sum over k-points, with 15 Å of each crystal in place of 11, changed the added resistance by at most 3% of itself. Thicker grains weren't tested with a guest. Without one, grains about 1.7 times as thick changed the resistance by 7% in MoSi2, by 4% in Cu and by under 2% in seven other conductors. On 15 ordered grain boundaries in 11 conductors, 25 Å of each crystal in the slab changed the resistance by at most 0.5%. As a second code, SIESTA with TBtrans repeated 21 of our smaller general boundaries and faults in PBEsol, on the same structures and by the same formula. Of those, 9 had guests, and all were drawn at random. Our DFT code's whole resistance differed from SIESTA's by a median 0.9%, and by at most 19%.", "lab_check": "We found no usable measurement of what a known amount of an impurity adds to a boundary's resistance. On elemental metals' clean boundaries this method missed its lab check, as in earlier studies, since real polycrystals resisted up to several times as much. These energies haven't been compared with measurements.", "geometry": {"chosen": "At random, from the boundaries with unlike planes on the two sides that fit a small periodic cell, are turned by over 15° and lie over 10° from a symmetric one. It stands for a general boundary, but isn't a draw from a real film's.", "lower grain": {"plane": "(10 -6 -4 1)", "along_x": "[0 -1 1 -2]"}, "upper grain": {"plane": "(8 -6 -2 -9)", "along_x": "[-2 -5 7 0]"}, "disorientation_deg": 70, "that_smallest_equivalent_rotation's_axis_from_the_boundary's_normal_deg": 36, "largest_strain_of_either_grain_in_the_plane_percent": 0.14, "r²SCAN_lattice_constants_A": [2.704, 2.704, 4.262]}, "doubts": ["Some of these results are doubtful; see the notes after them."], "guests_per_nm2": 3.97, "segregation_energy_eV": {"r²SCAN": -3.23, "PBEsol": -3.21, "RPBE": -2.97}, "resistance": {"r²SCAN": {"specific_resistance_fOhm_m2": 0.849, "conductance_per_fOhm_m2": 0.6744, "perfect_crystal's_ballistic_conductance_per_fOhm_m2": {"lower grain": 1.48, "upper grain": 1.69}, "percent_of_channels_reflected": {"lower grain": 54.5, "upper grain": 60.0}, "percent_that_must_reflect_for_want_of_a_channel_at_the_same_wavevector_of_this_cell": {"lower grain": 0.0, "upper grain": 12.0}, "change_in_the_resistance_on_every_other_k_point_percent": 0.7}, "PBEsol": {"specific_resistance_fOhm_m2": 0.851, "conductance_per_fOhm_m2": 0.672, "perfect_crystal's_ballistic_conductance_per_fOhm_m2": {"lower grain": 1.48, "upper grain": 1.68}, "percent_of_channels_reflected": {"lower grain": 54.5, "upper grain": 60.0}, "percent_that_must_reflect_for_want_of_a_channel_at_the_same_wavevector_of_this_cell": {"lower grain": 0.0, "upper grain": 13.0}, "change_in_the_resistance_on_every_other_k_point_percent": 0.5}, "LAK": {"specific_resistance_fOhm_m2": 0.856, "conductance_per_fOhm_m2": 0.6714, "perfect_crystal's_ballistic_conductance_per_fOhm_m2": {"lower grain": 1.48, "upper grain": 1.69}, "percent_of_channels_reflected": {"lower grain": 54.8, "upper grain": 60.2}, "percent_that_must_reflect_for_want_of_a_channel_at_the_same_wavevector_of_this_cell": {"lower grain": 0.0, "upper grain": 12.0}, "change_in_the_resistance_on_every_other_k_point_percent": 0.7}}, "its_range_across_methods_as_percent_of_their_mean": 0.9, "resistivity_that_one_such_boundary_across_a_line_every_10_nm_would_add_uOhm_cm": {"r²SCAN": 8.49, "PBEsol": 8.51, "LAK": 8.56}, "the_clean_boundary": {"r²SCAN_energy_J_m2": 2.21, "specific_resistance_fOhm_m2": {"r²SCAN": 0.76, "PBEsol": 0.763, "LAK": 0.765}}, "added_resistance": {"fOhm_m2": {"r²SCAN": 0.09, "PBEsol": 0.089, "LAK": 0.091}, "as_percent_of_the_clean": {"r²SCAN": 11.8, "PBEsol": 11.7, "LAK": 11.9}, "agreement": "Every method has the resistance rise.", "fOhm_m2_on_every_other_k_point": {"r²SCAN": 0.093, "PBEsol": 0.092, "LAK": 0.094}}, "the_boundary": {"about": "In r²SCAN, against the perfect crystal with as many atoms. An atom is disturbed if its dozen or so nearest neighbours lie, as a root mean square, over 0.26 Å from their places on either side. Those counts, the distances and the holes are of the host's atoms alone. A guest's neighbours reach to 1.25 times its shortest bond to another element, allowing for the atoms' sizes.", "guests": [{"height_over_the_boundary's_plane_A": 0.4, "neighbours_A": [["Ru", 2.29], ["Ru", 2.31], ["Ru", 2.35], ["Ru", 2.36], ["Ru", 2.37], ["Ru", 2.42]], "Voronoi_volume_A3": 13.0, "Bader_charge_e": -0.61}, {"height_over_the_boundary's_plane_A": 0.5, "neighbours_A": [["Ru", 2.35], ["Ru", 2.39], ["Ru", 2.43], ["Ru", 2.47], ["Ru", 2.51], ["Ru", 2.52], ["Ru", 2.62]], "Voronoi_volume_A3": 14.6, "Bader_charge_e": -0.59}, {"height_over_the_boundary's_plane_A": -0.7, "neighbours_A": [["Ru", 2.22], ["Ru", 2.3], ["Ru", 2.31], ["Ru", 2.35], ["Ru", 2.53]], "Voronoi_volume_A3": 14.2, "Bader_charge_e": -0.56}, {"height_over_the_boundary's_plane_A": -0.2, "neighbours_A": [["Ru", 2.22], ["Ru", 2.22], ["Ru", 2.22], ["Ru", 2.26]], "Voronoi_volume_A3": 14.3, "Bader_charge_e": -0.51}], "the_guest_in_the_bulk": {"sort": "in an atom's place", "neighbours_A": [["Ru", 2.35], ["Ru", 2.35], ["Ru", 2.52], ["Ru", 2.52], ["Ru", 2.55], ["Ru", 2.56], ["Ru", 2.81], ["Ru", 2.81]], "Voronoi_volume_A3": 13.7, "Bader_charge_e": -0.57}, "host's_atoms_gained_by_each_repeat": 1, "with_the_guests": {"repeat's_area_A2": 100.7, "excess_volume_A3_per_A2": 0.71, "disturbed_atoms_per_nm2": 32.8, "thickness_of_their_layer_A": 5.6, "change_in_pairs_within_3.24_A_per_nm2": {"Ru–Ru": -31.8}, "shortest_distances_A": {"Ru–Ru": {"here": 2.36, "in_the_bulk": 2.64}}, "roomiest_hole's_distance_to_its_atoms_A": {"here": 2.4, "in_the_bulk": 1.89}}, "clean": {"repeat's_area_A2": 100.7, "excess_volume_A3_per_A2": 0.29, "disturbed_atoms_per_nm2": 38.7, "thickness_of_their_layer_A": 6.9, "change_in_pairs_within_3.24_A_per_nm2": {"Ru–Ru": -16.9}, "shortest_distances_A": {"Ru–Ru": {"here": 2.39, "in_the_bulk": 2.64}}, "roomiest_hole's_distance_to_its_atoms_A": {"here": 2.11, "in_the_bulk": 1.89}}}, "structure": {"repeat_in_the_plane_A": [[9.7382, 0.0, 0.0], [4.1066, 10.3436, 0.0]], "lower_crystal": {"fills_the_heights_below_A": -0.134, "vectors_A": [[-9.7382, 0.0, 0.0], [-4.1066, -10.3436, 0.0], [-3.7427, -2.0334, 0.2681]], "atoms_A": [["Ru", 5.054, 1.687, -1.586], ["Ru", 3.558, 0.169, -0.022]]}, "atoms_between_A": [["Ru", 3.563, 0.169, -0.008], ["Ru", 10.282, 10.174, 0.008], ["Ru", 3.914, 8.477, 0.248], ["Ru", 6.542, 8.14, 0.29], ["Ru", 9.917, 6.447, 0.509], ["Ru", 2.8, 6.11, 0.557], ["Ru", 6.178, 4.41, 0.781], ["Ru", 8.799, 4.074, 0.824], ["Ru", 2.438, 2.379, 1.045], ["Ru", 5.053, 2.045, 1.092], ["Ru", 8.424, 0.35, 1.288], ["Ru", 1.309, 0.008, 1.357], ["Ru", 8.788, 8.664, 1.598], ["Ru", 11.41, 8.314, 1.647], ["Ru", 5.039, 6.625, 1.873], ["Ru", 7.67, 6.273, 1.909], ["Ru", 11.051, 4.596, 2.126], ["Ru", 3.926, 4.246, 2.151], ["Ru", 7.304, 2.562, 2.389], ["Ru", 9.939, 2.216, 2.414], ["Ru", 3.563, 0.528, 2.671], ["Ru", 6.183, 0.191, 2.708], ["Ru", 3.923, 8.827, 2.935], ["Ru", 6.534, 8.494, 2.988], ["Ru", 9.914, 6.784, 3.196], ["Ru", 2.792, 6.465, 3.271], ["Ru", 6.162, 4.75, 3.467], ["Ru", 8.8, 4.423, 3.485], ["Ru", 2.453, 2.728, 3.765], ["Ru", 5.064, 2.404, 3.786], ["Ru", 8.46, 0.673, 3.967], ["Ru", 1.331, 0.349, 4.04], ["Ru", 8.779, 8.997, 4.264], ["Ru", 11.386, 8.673, 4.27], ["Ru", 7.643, 6.621, 4.504], ["Ru", 5.047, 6.939, 4.518], ["Ru", 11.049, 4.912, 4.814], ["Ru", 3.918, 4.632, 4.882], ["Ru", 7.329, 2.884, 5.054], ["Ru", 9.975, 2.594, 5.085], ["Ru", 6.207, 0.583, 5.297], ["Ru", 3.546, 0.918, 5.34], ["Ru", 3.925, 9.198, 5.56], ["Ru", 6.536, 8.843, 5.63], ["Ru", 9.799, 6.995, 5.881], ["Ru", 2.714, 6.805, 5.933], ["Ru", 6.213, 5.092, 6.138], ["Ru", 8.84, 4.675, 6.166], ["Ru", 5.09, 2.834, 6.481], ["Ru", 8.502, 1.041, 6.486], ["Ru", 2.425, 3.153, 6.498], ["S", 9.772, 9.198, 6.578], ["Ru", 1.294, 0.682, 6.724], ["S", 6.455, 7.111, 7.015], ["Ru", 3.9, 5.112, 7.426], ["S", 3.38, 0.557, 7.653], ["S", 3.507, 8.295, 7.687], ["Ru", 9.874, 2.818, 7.741], ["Ru", 11.007, 5.247, 7.747], ["Ru", 10.853, 7.81, 8.056], ["Ru", 7.224, 2.512, 8.155], ["Ru", 11.782, 10.227, 8.37], ["Ru", 8.161, 7.424, 8.401], ["Ru", 8.363, 4.823, 8.569], ["Ru", 9.227, 9.79, 8.788], ["Ru", 4.67, 2.088, 8.81], ["Ru", 5.314, 7.101, 8.961], ["Ru", 5.774, 4.457, 9.001], ["Ru", 1.982, 1.752, 9.228], ["Ru", 6.514, 9.461, 9.269], ["Ru", 2.784, 6.611, 9.561], ["Ru", 3.123, 4.07, 9.582], ["Ru", 9.157, 1.413, 9.798], ["Ru", 3.905, 9.133, 9.889], ["Ru", 9.91, 6.35, 10.051], ["Ru", 10.272, 3.75, 10.101], ["Ru", 6.511, 1.027, 10.355], ["Ru", 11.034, 8.72, 10.482], ["Ru", 7.254, 6.01, 10.572], ["Ru", 7.642, 3.386, 10.645], ["Ru", 8.396, 8.358, 10.884], ["Ru", 3.916, 0.617, 10.887], ["Ru", 4.668, 5.62, 11.13], ["Ru", 5.027, 3.022, 11.207], ["Ru", 1.3, 0.276, 11.377], ["Ru", 5.775, 8.001, 11.426], ["Ru", 11.786, 5.252, 11.668], ["Ru", 2.406, 2.636, 11.744], ["Ru", 12.518, 10.248, 11.984], ["Ru", 3.174, 7.635, 11.99], ["Ru", 9.15, 4.899, 12.217], ["Ru", 9.534, 2.28, 12.249], ["Ru", 9.879, 9.881, 12.5], ["Ru", 10.268, 7.252, 12.525], ["Ru", 6.538, 4.523, 12.754], ["Ru", 6.909, 1.9, 12.801], ["Ru", 7.269, 9.505, 13.021], ["Ru", 7.658, 6.89, 13.053], ["Ru", 3.907, 4.151, 13.289], ["Ru", 4.282, 1.54, 13.333], ["Ru", 4.654, 9.142, 13.553], ["Ru", 5.034, 6.524, 13.595], ["Ru", 11.017, 3.78, 13.823], ["Ru", 1.66, 1.165, 13.855], ["Ru", 11.774, 8.771, 14.092], ["Ru", 12.145, 6.159, 14.134], ["Ru", 8.406, 3.417, 14.358], ["Ru", 8.785, 0.803, 14.412], ["Ru", 9.144, 8.403, 14.628], ["Ru", 9.521, 5.794, 14.669], ["Ru", 5.78, 3.048, 14.895], ["Ru", 6.158, 0.43, 14.934], ["Ru", 6.529, 8.031, 15.154], ["Ru", 6.902, 5.417, 15.207], ["Ru", 3.162, 2.679, 15.428], ["Ru", 3.536, 0.062, 15.477], ["Ru", 3.907, 7.665, 15.697], ["Ru", 4.282, 5.056, 15.738], ["Ru", 10.28, 2.312, 15.968], ["Ru", 5.027, 10.038, 16.007], ["Ru", 11.022, 7.295, 16.231], ["Ru", 11.398, 4.68, 16.275], ["Ru", 7.656, 1.944, 16.501], ["Ru", 12.14, 9.67, 16.545]], "upper_crystal": {"fills_the_heights_above_A": 16.657, "vectors_A": [[-9.7382, 0.0, 0.0], [-4.1066, -10.3436, 0.0], [0.7426, 4.988, 0.2679]], "atoms_A": [["Ru", 8.399, 6.93, 16.769], ["Ru", 8.777, 4.314, 16.813]]}}, "notes_on_the_results": {"doubts": ["The host has changed its form, which the added resistance includes. With the guests taken out again, r²SCAN relaxes it to 1.39 eV a repeat above the clean form, where it has 0.786 fΩ m² against the clean form's 0.76.", "Fewer than two of the independent searches ended on a form that r²SCAN puts within 0.03 J/m² of this one, so a lower one may well exist."]}, "run_times": ["search for the boundary's low forms, on the learned potentials NEP89, PET-MAD-XS and PET-MAD, 3 runs: 3,722 to 3,774 s each on 32 vCPUs (AMD EPYC).", "anneals by molecular dynamics, and relaxations with a learned potential, and not DFT (246 atoms): 657 s on one shared H100.", "r²SCAN relaxation of a form of the boundary, in our DFT code, 11 runs (242 to 246 atoms): 17 to 26 s each on one H200.", "r²SCAN single points of the grains' perfect crystals, in our DFT code, 2 runs (2 atoms): 10 to 12 s each on one H200.", "r²SCAN relaxation of the clean boundary, in our DFT code (236 atoms): 16 s on one H200.", "relaxations of the guest in the perfect crystal's holes, on the learned potential PET-MAD (145 atoms): 123 s on 32 vCPUs (AMD EPYC).", "r²SCAN relaxation of the guest in the perfect crystal, in our DFT code, 3 runs (144 to 145 atoms): 16 to 24 s each on one H200.", "r²SCAN single point of the perfect supercell, in our DFT code (144 atoms): 56 s on 16 vCPUs (AMD EPYC).", "r²SCAN single point of the guest in the perfect crystal, in our DFT code (144 atoms): 105 s on one H200.", "r²SCAN single point of the perfect supercell, in our DFT code (144 atoms): 72 s on one H200.", "PBEsol relaxation of the bulk, in our DFT code (2 atoms): 8 s on 16 vCPUs (AMD EPYC).", "PBEsol single point of the guest in the perfect crystal, in our DFT code (144 atoms): 54 s on one H200.", "PBEsol single point of the perfect supercell, in our DFT code (144 atoms): 40 s on one H200.", "RPBE relaxation of the bulk, in our DFT code (2 atoms): 9 s on 16 vCPUs (AMD EPYC).", "RPBE single point of the guest in the perfect crystal, in our DFT code (144 atoms): 59 s on one H200.", "RPBE single point of the perfect supercell, in our DFT code (144 atoms): 44 s on one H200.", "r²SCAN single point of the bicrystal with its guests, in our DFT code (246 atoms): 94 s on one H200.", "PBEsol single point of the bicrystal with its guests, in our DFT code (246 atoms): 47 s on one H200.", "PBEsol single points of the grains' perfect crystals, in our DFT code (2 atoms): 13 s on one H200.", "RPBE single point of the bicrystal with its guests, in our DFT code (246 atoms): 70 s on one H200.", "RPBE single points of the grains' perfect crystals, in our DFT code (2 atoms): 9 s on one H200.", "r²SCAN single point of the bicrystal, in our DFT code (236 atoms): 90 s on one H200.", "PBEsol single point of the bicrystal, in our DFT code (236 atoms): 50 s on one H200.", "RPBE single point of the bicrystal, in our DFT code (236 atoms): 46 s on one H200.", "r²SCAN transmission in our DFT code, 3 runs (343 to 348 atoms): 297 to 337 s each on one H200.", "PBEsol transmission in our DFT code, 2 runs (343 to 348 atoms): 279 to 292 s each on one H200.", "LAK transmission in our DFT code, 2 runs (343 to 348 atoms): 324 to 333 s each on one H200.", "r²SCAN relaxation of the boundary with its guests taken out again, in our DFT code (238 atoms): 26 s on one H200."]}